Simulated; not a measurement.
{"formula": "Rb3CaNp2O9", "space_group": "P-3m1", "property": "magnetic ground state among collinear orders", "method": {"name": "r²SCAN", "program": "dft", "known_error": "On compounds of Ce, Yb and the actinides in our tests, it told rightly whether a magnet has a net moment or is an antiferromagnet in 29 of 41, and gave moments to 30 of 43 that have no magnetic order."}, "notes": ["The moments are spins alone, and a site's is that within a sphere whose radius is about 0.4 of its atom's shortest bond.", "The values with spin–orbit coupling rest on a further run, with no atom moved and the spins started along c. All the others leave it out.", "A partly filled 5f shell has several states in r²SCAN, and a calculation can end in one that is up to 0.1 eV per atom above the lowest, with another gap and another ranking of the magnetic orders.", "The moments on neptunium are the spins alone, without the orbital moment, which opposes the spin and is usually as large or larger. The real moments on neptunium, and their order, may be quite different, or they may vanish.", "r²SCAN can give a metal moments that are too large, or that the real one lacks, and can choose the wrong order."], "caution": "Some of these results are doubtful; see the notes after them.", "structure": {"cell": {"a": 6.096, "c": 7.481}, "sites": [["Rb", "1a", 0, 0, 0], ["Rb", "2d", "1/3", "2/3", 0.3416], ["Ca", "1b", 0, 0, 0.5], ["Np", "2d", "1/3", "2/3", 0.8364], ["O", "3e", 0.5, 0, 0], ["O", "6i", 0.1805, 0.8195, 0.6864]], "relaxed_in": "r²SCAN", "starting_structure": "a calculated one from the Alexandria database"}, "values": {"magnetic_order": "antiferromagnetic", "kind_of_order_is_decided_in_this_method": true, "net_moment_μB_per_formula_unit": 0.0, "site_moments_μB": {"Np": [0.53, -0.53]}, "with_spin_orbit": {"sizes_of_spin_moments_μB": {"Np": 0.47}}, "without_it_on_the_same_k_points": {"sizes_of_spin_moments_μB": {"Np": 0.53}}, "list_of_orders": [{"order": "the ground state's order (spins opposed in all of the Np–Np pairs at 4.29 Å, none at 6.10 Å and all at 6.14 Å)", "energy_meV_per_magnetic_atom": -5.3}, {"order": "spins opposed in all of the Np–Np pairs at 4.29 Å, none at 6.10 Å and none at 6.14 Å", "energy_meV_per_magnetic_atom": -5.2}, {"order": "spins opposed in 2/3 of the Np–Np pairs at 4.29 Å, 2/3 at 6.10 Å and 1/3 at 6.14 Å", "energy_meV_per_magnetic_atom": -3.5}, {"order": "spins opposed in 2/3 of the Np–Np pairs at 4.29 Å, 2/3 at 6.10 Å and 2/3 at 6.14 Å", "energy_meV_per_magnetic_atom": -3.5}, {"order": "parallel spins", "energy_meV_per_magnetic_atom": 0}]}, "ground_state": {"method": "r²SCAN", "program": "dft", "energy_above_hull_meV_per_atom": 50}, "notes_on_the_results": {"notes": ["By their coarse meshes of k-points, the list's energies can be several meV off.", "Spins are opposed in all of the Np–Np pairs at 4.29 Å and in none at 6.10 Å. The spins form alternating (001) layers, 2.5 to 5.0 Å apart. The pairs that O bridges at over 140° are Np–O–Np at 4.29 Å (180°), all opposed.", "This is the lowest state found from 13 collinear starts. The list's distances and energies, per Np, are from rougher runs with fewer k-points, on the structure relaxed from parallel spins. With the full k-points, and relaxed only where that promised a gain, this state lies 5.4 meV per Np below parallel spins. Relaxing this order promised next to no gain, so its structure is the one to which the parallel start relaxed. The list leaves out further states, from −1.7 up.", "The ground state's Fermi level lies less than 0.1 eV above a gap of about 0.7 eV, with 1 electron between them for every 15 atoms, and less than 0.1 eV below a gap of about 1.4 eV, with 1 hole between them for every 15 atoms. r²SCAN puts the filled 5f levels of neptunium too high and the empty ones too low, which can close a gap. Such salts are usually insulators, so the real crystal may well have a gap."]}}